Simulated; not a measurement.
{"formula": "Sr2Rh3AgSb4", "space_group": "P-4m2", "property": "electric field gradients and quadrupole couplings", "method": {"name": "r²SCAN", "program": "dft", "known_error": "In our tests on 74 crystals, 83 quadrupole couplings of various elements lay typically 10% from the measured ones, and within 25% four times in five, though small ones can be far off."}, "notes": ["The gradients are for atoms at rest. Vzz is the tensor's principal value of largest size. A coupling is the size of eQVzz/h, for the isotope's tabulated quadrupole moment Q (Stone, IAEA, INDC(NDS)-0833, 2021). A site's number counts its element's sites in the structure's order.", "Spin–orbit coupling is left out, which can move the gradients at and beside Sb. In our tests it moved some heavy elements' by next to nothing, and Bi's in Bi₂Se₃ by over half."], "caution": "Some of these results are doubtful; see the notes after them.", "structure": {"cell": {"a": 4.661, "c": 10.552}, "sites": [["Sr", "2g", 0, 0.5, 0.2499], ["Rh", "1a", 0, 0, 0], ["Rh", "2g", 0, 0.5, 0.6153], ["Ag", "1b", 0.5, 0.5, 0], ["Sb", "1c", 0.5, 0.5, 0.5], ["Sb", "1d", 0, 0, 0.5], ["Sb", "2g", 0, 0.5, 0.8637]], "relaxed_in": "r²SCAN", "starting_structure": "a calculated one from the Alexandria database"}, "values": {"sites": {"Sr": {"Vzz_1e21_V_per_m2": -1.29, "asymmetry": 0.68, "isotope": "87Sr", "quadrupole_coupling_size_MHz": 9.5, "highest_NQR_line_MHz": 1.52}, "Rh1": {"Vzz_1e21_V_per_m2": null}, "Rh2": {"Vzz_1e21_V_per_m2": -3.92, "asymmetry": 0.14}, "Ag": {"Vzz_1e21_V_per_m2": 1.62, "asymmetry": 0.0}, "Sb1": {"Vzz_1e21_V_per_m2": -16.0, "asymmetry": 0.0, "Vzz_axis": "along c", "isotope": "121Sb", "quadrupole_coupling_size_MHz": 209, "highest_NQR_line_MHz": 62.8}, "Sb2": {"Vzz_1e21_V_per_m2": -15.8, "asymmetry": 0.0, "Vzz_axis": "along c", "isotope": "121Sb", "quadrupole_coupling_size_MHz": 207, "highest_NQR_line_MHz": 62.1}, "Sb3": {"Vzz_1e21_V_per_m2": -1.98, "asymmetry": 0.56, "Vzz_axis": "at right angles to c", "isotope": "121Sb", "quadrupole_coupling_size_MHz": 26.0, "highest_NQR_line_MHz": 7.39}}}, "ground_state": {"method": "r²SCAN", "program": "dft", "energy_above_hull_meV_per_atom": 68, "magnetic_order": "none"}, "notes_on_the_results": {"notes": ["In 10²¹ V/m², Vzz comes out as +0.12 (asymmetry 0.00) at Rh1. That isn't given as a value, since it changes much with the k-points.", "At Sb3, a coarser mesh of k-points changes the gradient by 7%.", "By Löwdin's projections, Sb1's p orbital along the axis of Vzz holds 1.25 electrons, and the two across it 1.04 each on average; Sb2's p orbital along the axis of Vzz holds 1.25 electrons, and the two across it 1.04 each on average; Sb3's p orbital along the axis of Vzz holds 1.19 electrons, and the two across it 1.21 each on average. These counts move charge from anions to cations, so they compare only between sites with like neighbours, and to about 0.03 electron. In our tests such counts followed large changes of a gradient, but not always those of about 10%.", "At Sr, Rh2 and Ag, a coarser mesh of k-points may change the gradient by up to a quarter, or by 0.04 × 10²¹ V/m² where it is small."]}, "run_times": {"this_property": ["r²SCAN single point with electric field gradients (10 atoms, 1,690 k-points): 34 s on 16 vCPUs (AMD EPYC).", "r²SCAN single point with electric field gradients (10 atoms, 784 k-points): 53 s on 4 vCPUs (AMD EPYC).", "r²SCAN single point (10 atoms, 384 k-points): 49 s on 4 vCPUs (AMD EPYC).", "Together these used 16 vCPU-minutes."]}}